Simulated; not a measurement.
{"formula": "C24H20N2O6", "space_group": "P-1", "property": "electric field gradients and quadrupole couplings", "method": {"name": "r²SCAN+rVV10", "program": "dft", "known_error": "In our tests on 74 crystals, 83 quadrupole couplings of various elements lay typically 10% from the measured ones, and within 25% four times in five, though small ones can be far off."}, "notes": ["The gradients are for atoms at rest. Vzz is the tensor's principal value of largest size. A coupling is the size of eQVzz/h, for the isotope's tabulated quadrupole moment Q (Stone, IAEA, INDC(NDS)-0833, 2021). A site's number counts its element's sites in the structure's order.", "Our tests had no ²H, and no ¹⁴N in a molecule. Where water or a CH₃, NH₃ or NH₄ group turns, a measured coupling is an average, and can be far smaller.", "The remaining notes are on the crystal's structure and ground state.", "In a crystal of molecules, the gap in r²SCAN+rVV10 was typically 35 to 45% narrower than by G₀W₀ in our tests."], "caution": "Some of these results are doubtful; see the notes after them.", "structure": {"cell": {"a": 7.795, "b": 8.132, "c": 8.283, "alpha": 86.31, "beta": 82.23, "gamma": 65.75}, "sites": [["C", "2i", 0.0122, 0.3046, 0.1116], ["C", "2i", 0.0348, 0.5748, 0.7581], ["C", "2i", 0.0904, 0.9878, 0.4505], ["C", "2i", 0.1181, 0.7633, 0.9197], ["C", "2i", 0.174, 0.8546, 0.3314], ["C", "2i", 0.1849, 0.0973, 0.4709], ["C", "2i", 0.2093, 0.5269, 0.6618], ["C", "2i", 0.1983, 0.2507, 0.0143], ["C", "2i", 0.2918, 0.714, 0.8255], ["C", "2i", 0.3359, 0.5957, 0.6965], ["C", "2i", 0.344, 0.8354, 0.2414], ["C", "2i", 0.3535, 0.0696, 0.3745], ["H", "2i", 0.08, 0.8558, 0.0196], ["H", "2i", 0.1098, 0.7647, 0.3077], ["H", "2i", 0.129, 0.2042, 0.5597], ["H", "2i", 0.1986, 0.4415, 0.1913], ["H", "2i", 0.2408, 0.4378, 0.5599], ["H", "2i", 0.3716, 0.1037, 0.8365], ["H", "2i", 0.3923, 0.7655, 0.8529], ["H", "2i", 0.4139, 0.7331, 0.1486], ["H", "2i", 0.4289, 0.1537, 0.3869], ["H", "2i", 0.4721, 0.5562, 0.6222], ["O", "2i", 0.0858, 0.4941, 0.2761], ["O", "2i", 0.2345, 0.1354, 0.8982], ["O", "2i", 0.3141, 0.3111, 0.0429], ["N", "2i", 0.4335, 0.9404, 0.2625]], "relaxed_in": "r²SCAN+rVV10", "starting_structure": "a measured one from the Crystallography Open Database"}, "values": {"sites": {"C1": {"Vzz_1e21_V_per_m2": -1.1, "asymmetry": 0.96}, "C2": {"Vzz_1e21_V_per_m2": -3.52, "asymmetry": 0.27}, "C3": {"Vzz_1e21_V_per_m2": 3.4, "asymmetry": 0.34}, "C4": {"Vzz_1e21_V_per_m2": 3.47, "asymmetry": 0.19}, "C5": {"Vzz_1e21_V_per_m2": 3.09, "asymmetry": 0.12}, "C6": {"Vzz_1e21_V_per_m2": 2.92, "asymmetry": 0.07}, "C7": {"Vzz_1e21_V_per_m2": 1.88, "asymmetry": 0.37}, "C8": {"Vzz_1e21_V_per_m2": 3.54, "asymmetry": 0.71}, "C9": {"Vzz_1e21_V_per_m2": 2.55, "asymmetry": 0.07}, "C10": {"Vzz_1e21_V_per_m2": 3.28, "asymmetry": 0.21}, "C11": {"Vzz_1e21_V_per_m2": 3.27, "asymmetry": 0.77}, "C12": {"Vzz_1e21_V_per_m2": 2.85, "asymmetry": 0.7}, "H1": {"Vzz_1e21_V_per_m2": 2.88, "asymmetry": 0.03, "isotope": "2H", "quadrupole_coupling_size_MHz": 0.199, "highest_NQR_line_MHz": 0.151}, "H2": {"Vzz_1e21_V_per_m2": 2.79, "asymmetry": 0.08, "isotope": "2H", "quadrupole_coupling_size_MHz": 0.192, "highest_NQR_line_MHz": 0.148}, "H3": {"Vzz_1e21_V_per_m2": 2.83, "asymmetry": 0.09, "isotope": "2H", "quadrupole_coupling_size_MHz": 0.196, "highest_NQR_line_MHz": 0.151}, "H4": {"Vzz_1e21_V_per_m2": 2.47, "asymmetry": 0.21, "isotope": "2H", "quadrupole_coupling_size_MHz": 0.171, "highest_NQR_line_MHz": 0.137}, "H5": {"Vzz_1e21_V_per_m2": 2.91, "asymmetry": 0.08, "isotope": "2H", "quadrupole_coupling_size_MHz": 0.201, "highest_NQR_line_MHz": 0.155}, "H6": {"Vzz_1e21_V_per_m2": 1.33, "asymmetry": 0.25, "isotope": "2H", "quadrupole_coupling_size_MHz": 0.092, "highest_NQR_line_MHz": 0.075}, "H7": {"Vzz_1e21_V_per_m2": 2.86, "asymmetry": 0.08, "isotope": "2H", "quadrupole_coupling_size_MHz": 0.197, "highest_NQR_line_MHz": 0.152}, "H8": {"Vzz_1e21_V_per_m2": 2.72, "asymmetry": 0.06, "isotope": "2H", "quadrupole_coupling_size_MHz": 0.188, "highest_NQR_line_MHz": 0.144}, "H9": {"Vzz_1e21_V_per_m2": 2.82, "asymmetry": 0.08, "isotope": "2H", "quadrupole_coupling_size_MHz": 0.195, "highest_NQR_line_MHz": 0.15}, "H10": {"Vzz_1e21_V_per_m2": 2.88, "asymmetry": 0.06, "isotope": "2H", "quadrupole_coupling_size_MHz": 0.199, "highest_NQR_line_MHz": 0.152}, "O1": {"Vzz_1e21_V_per_m2": 13.6, "asymmetry": 0.57, "isotope": "17O", "quadrupole_coupling_size_MHz": 8.4, "highest_NQR_line_MHz": 2.39}, "O2": {"Vzz_1e21_V_per_m2": 12.0, "asymmetry": 0.02, "isotope": "17O", "quadrupole_coupling_size_MHz": 7.45, "highest_NQR_line_MHz": 2.24}, "O3": {"Vzz_1e21_V_per_m2": -12.6, "asymmetry": 0.45, "isotope": "17O", "quadrupole_coupling_size_MHz": 7.8, "highest_NQR_line_MHz": 2.26}, "N": {"Vzz_1e21_V_per_m2": -7.74, "asymmetry": 0.23, "Vzz_axis": "at 59° to its shortest bond (to C)", "isotope": "14N", "quadrupole_coupling_size_MHz": 3.82, "highest_NQR_line_MHz": 3.08}}}, "ground_state": {"method": "r²SCAN+rVV10", "program": "dft", "energy_above_hull_meV_per_atom": 188, "magnetic_order": "none"}, "notes_on_the_results": {"notes": ["By Löwdin's projections, N's p orbital along the axis of Vzz holds 1.53 electrons, and the two across it 1.18 each on average. These counts move charge from anions to cations, so they compare only between sites with like neighbours, and to about 0.03 electron. In our tests such counts followed large changes of a gradient, but not always those of about 10%.", "Where the asymmetry is near 1, Vzz's sign and axis say little.", "The remaining notes are on the crystal's structure and ground state.", "Its volume ends 6% smaller than in the measured structure from which it began. The calculation leaves out thermal and zero-point expansion."]}, "run_times": {"this_property": ["r²SCAN+rVV10 single point with electric field gradients (52 atoms, 96 k-points): 21 s on 16 vCPUs (AMD EPYC).", "r²SCAN+rVV10 single point (52 atoms, 96 k-points): 31 s on 16 vCPUs (AMD EPYC).", "Together these used 14 vCPU-minutes."]}}